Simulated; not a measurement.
{"formula": "Ca6Pd3Au", "space_group": "P2_1/m", "property": "Bader charges", "method": {"name": "r²SCAN, with Bader's analysis of the density", "program": "our DFT code", "known_error": "In our tests on over 100 crystals, our DFT code's and VASP's mean charges of an element differed by 0.01 e in the median, and by about 0.3 e at most, in perchlorates, where our DFT code's match a calculation with all the electrons."}, "notes": ["Sites are numbered by element in the order of the structure's list, and are given only where an element's atoms differ by 0.05 e or more.", "A Bader charge is not an oxidation state: in a salt it's usually smaller, and in an alloy it also counts how the atoms share the space.", "Our own script averages the atoms' charges, and gives any maximum of the density on a bond between two like atoms of a non-metal or metalloid to those atoms.", "Electrons between the atoms, as in an electride, count as an atom's unless the density has a maximum there.", "The values leave out spin–orbit coupling."], "structure": {"cell": {"a": 10.782, "b": 4.201, "c": 12.956, "beta": 110.33}, "sites": [["Ca", "2e", 0.0176, 0.25, 0.3892], ["Ca", "2e", 0.0728, 0.25, 0.9097], ["Ca", "2e", 0.3891, 0.25, 0.5691], ["Ca", "2e", 0.6553, 0.25, 0.1976], ["Ca", "2e", 0.6567, 0.25, 0.9013], ["Ca", "2e", 0.7567, 0.25, 0.678], ["Pd", "2e", 0.1433, 0.25, 0.1581], ["Pd", "2e", 0.4071, 0.25, 0.968], ["Pd", "2e", 0.806, 0.25, 0.4724], ["Au", "2e", 0.423, 0.25, 0.2901]], "relaxed_in": "r²SCAN", "starting_structure": "a calculated one from the Alexandria database"}, "values": {"mean_charges_e": {"Ca": 1.28, "Pd": -1.95, "Au": -1.84}, "charges_of_unlike_sites_e": {"Ca1": 1.21, "Ca2": 1.27, "Ca3": 1.31, "Ca4": 1.3, "Ca5": 1.34, "Ca6": 1.25, "Pd1": -2.02, "Pd2": -1.69, "Pd3": -2.14}, "mean_basin_volumes_Å3": {"Ca": 17.2, "Pd": 43.6, "Au": 41.4}}, "ground_state": {"method": "r²SCAN", "program": "our DFT code", "energy_above_hull_meV_per_atom": 78, "magnetic_order": "none"}, "run_times": {"this_property": ["Our DFT code, r²SCAN single point with Bader charges (20 atoms, 168 k-points): 84 s on 16 vCPUs (Intel Xeon)."]}}